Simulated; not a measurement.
{"formula": "Ag2BeGeO4", "space_group": "I-4", "property": "electronic permittivity and Born charges", "method": {"name": "HSE06 perturbation theory, with the ions held, on the structure from r²SCAN", "program": "dft", "known_error": "In our tests of HSE06 on 19 crystals without moments, the electronic permittivity was typically 2% from the measured one, and at worst 35% too low."}, "notes": ["The indices and the reflectance, at normal incidence, hold well below the gap and above the vibrations, and the polarisability is by Clausius and Mossotti's relation. A single permittivity is a mean over directions, and the single index and the reflectance follow from the mean electronic permittivity. The principal indices are listed lowest first, and the birefringence is their spread.", "Tensors have x along a and y in the plane of a and b, and a Born tensor is that of the atom at its site's listed position, with a row for each direction of the field. An element's sites are numbered in the structure's order.", "The structure's stability wasn't tested in HSE06.", "The remaining notes are on the crystal's structure and ground state.", "r²SCAN puts Cu's and Ag's filled d levels too high, so such a compound's gap is typically 0.8 to 1.5 eV too narrow, and can close."], "caution": "Some of these results are doubtful; see the notes after them.", "values": {"electronic_permittivity": 3.91, "refractive_index": 1.98, "principal_refractive_indices": [1.96, 1.986, 1.986], "birefringence": 0.026, "reflectance_below_the_gap": 0.108, "electronic_polarisability_Å3_per_formula_unit": 11.1, "electronic_permittivity_tensor": [[3.94, 0, 0], [0, 3.94, 0], [0, 0, 3.84]], "born_charges_e": [{"site": "Ag1", "mean": 1.33, "tensor": [[1.41, 0.08, 0], [-0.08, 1.41, 0], [0, 0, 1.18]]}, {"site": "Ag2", "mean": 1.36, "tensor": [[1.47, 0.07, 0], [-0.07, 1.47, 0], [0, 0, 1.13]]}, {"site": "Be", "mean": 2.08, "tensor": [[2.1, -0.14, 0], [0.14, 2.1, 0], [0, 0, 2.06]]}, {"site": "Ge", "mean": 3.37, "tensor": [[3.39, -0.27, 0], [0.27, 3.39, 0], [0, 0, 3.33]]}, {"site": "O", "mean": -2.04, "tensor": [[-1.9, 0.12, 0.06], [-0.01, -2.28, -0.4], [0.04, -0.36, -1.93]]}]}, "structure": {"cell": {"a": 4.955, "c": 7.67}, "sites": [["Ag", "2a", 0, 0, 0], ["Ag", "2c", 0, 0.5, 0.25], ["Be", "2b", 0, 0, 0.5], ["Ge", "2d", 0, 0.5, 0.75], ["O", "8g", 0.134, 0.2408, 0.6194]], "relaxed_in": "r²SCAN", "starting_structure": "a calculated one from the Alexandria database"}, "ground_state": {"method": "r²SCAN", "program": "dft", "energy_above_hull_meV_per_atom": 19, "magnetic_order": "none"}, "notes_on_the_results": {"notes": ["Where the gap without exact exchange is narrow or closed, as it is here, HSE06's electronic permittivity can be far off."]}, "run_times": {"this_property": ["HSE06 single point (8 atoms, 72 k-points): 12 s on 16 vCPUs (AMD EPYC).", "HSE06 DFPT permittivity and Born charges with their ground state (8 atoms, 72 k-points): 27 min on 16 vCPUs (AMD EPYC).", "Together these used 7.1 vCPU-hours."]}}